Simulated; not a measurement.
{"formula": "BaMg4Cu", "space_group": "Pmma", "property": "Bader charges", "method": {"name": "r²SCAN, with Bader's analysis of the density", "program": "our DFT code", "known_error": "In our tests on over 100 crystals, our DFT code's and VASP's mean charges of an element differed by 0.01 e in the median, and by about 0.3 e at most, in perchlorates, where our DFT code's match a calculation with all the electrons."}, "notes": ["Sites are numbered by element in the order of the structure's list, and are given only where an element's atoms differ by 0.05 e or more.", "A Bader charge is not an oxidation state: in a salt it's usually smaller, and in an alloy it also counts how the atoms share the space.", "Our own script averages the atoms' charges, and gives any maximum of the density on a bond between two like atoms of a non-metal or metalloid to those atoms.", "Electrons between the atoms, as in an electride, count as an atom's unless the density has a maximum there."], "values": {"mean_charges_e": {"Ba": 1.01, "Mg": 0.67, "Cu": -3.7}, "charges_of_unlike_sites_e": {"Mg1": 1.12, "Mg2": 0.52, "Mg3": 0.53}, "mean_basin_volumes_Å3": {"Ba": 33.2, "Mg": 18.5, "Cu": 51.1}}, "structure": {"cell": {"a": 8.936, "b": 4.31, "c": 8.22}, "sites": [["Ba", "2e", 0.25, 0, 0.4125], ["Mg", "2a", 0, 0, 0], ["Mg", "2f", 0.25, 0.5, 0.0453], ["Mg", "4j", 0.0706, 0.5, 0.7299], ["Cu", "2e", 0.25, 0, 0.8262]], "relaxed_in": "r²SCAN", "starting_structure": "a calculated one from the Alexandria database"}, "ground_state": {"method": "r²SCAN", "program": "our DFT code", "energy_above_hull_meV_per_atom": 34, "magnetic_order": "none"}, "run_times": {"this_property": ["Our DFT code, r²SCAN single point with Bader charges (12 atoms, 300 k-points): 15 s on 16 vCPUs (AMD EPYC)."]}}